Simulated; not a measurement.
{"formula": "YAsS", "space_group": "I4/mmm", "property": "Bader charges", "method": {"name": "r²SCAN, with Bader's analysis of the density", "program": "our DFT code", "known_error": "In our tests on over 100 crystals, our DFT code's and VASP's mean charges of an element differed by 0.01 e in the median, and by about 0.3 e at most, in perchlorates, where our DFT code's match a calculation with all the electrons."}, "notes": ["A Bader charge is not an oxidation state: in a salt it's usually smaller, and in an alloy it also counts how the atoms share the space.", "Our own script averages the atoms' charges, and gives any maximum of the density on a bond between two like atoms of a non-metal or metalloid to those atoms.", "Electrons between the atoms, as in an electride, count as an atom's unless the density has a maximum there."], "caution": "The crystal's structure or ground state is in some doubt; see the notes after the results.", "structure": {"cell": {"a": 3.82, "c": 17.083}, "sites": [["Y", "4e", 0, 0, 0.1461], ["As", "4c", 0, 0.5, 0], ["S", "4e", 0, 0, 0.3127]], "relaxed_in": "r²SCAN", "starting_structure": "a calculated one from the Alexandria database"}, "values": {"mean_charges_e": {"Y": 1.94, "As": -0.57, "S": -1.37}, "mean_basin_volumes_Å3": {"Y": 14.2, "As": 22.8, "S": 25.3}}, "ground_state": {"method": "r²SCAN", "program": "our DFT code", "energy_above_hull_meV_per_atom": 33, "magnetic_order": "none"}, "notes_on_the_results": {"notes": ["The remaining notes are on the crystal's structure and ground state.", "The crystal lies 33 meV per atom above another structure of this formula, one built by analogy with a form of GdAsS, in space group Pnma."]}, "run_times": {"this_property": ["Our DFT code, r²SCAN single point with Bader charges (6 atoms, 800 k-points): 9 s on 4 vCPUs (AMD EPYC)."]}}